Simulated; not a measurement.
{"formula": "NaCoF3", "space_group": "Cmcm", "property": "electric field gradients and quadrupole couplings", "method": {"name": "r²SCAN+U (U = 2.3 eV on Co)", "program": "dft", "known_error": "In our tests on 74 crystals, none a known magnet or with a U, 83 quadrupole couplings lay typically 10% from the measured ones, but small ones can be far off, and in four salts with nearly degenerate d orbitals Fe's Mössbauer splittings were mostly 1.6 to 3 times too large."}, "notes": ["The gradients are for atoms at rest. Vzz is the tensor's principal value of largest size. A coupling is the size of eQVzz/h, for the isotope's tabulated quadrupole moment Q (Stone, IAEA, INDC(NDS)-0833, 2021). A site's number counts its element's sites in the structure's order.", "The gradients are those of the magnetic state, whose order, uneven filling of the orbitals or slight distortion can give a site a gradient or an asymmetry that the structure's symmetry forbids. Where it makes a site's atoms differ, the largest is given. An NQR line leaves out the hyperfine field of that order, which would split it.", "The remaining notes are on the crystal's structure and ground state.", "A real form can lie above another if it is made at high pressure or temperature. DFT can also misrank two forms, as r²SCAN puts rutile above anatase, and hcp Co above bcc.", "In our tests on five chlorides and bromides, the gap in r²SCAN with a U was up to 1.5 eV too narrow. We have tested no fluoride, whose gap may be several eV too narrow.", "r²SCAN+U can choose the wrong magnetic order, or give one to a crystal that really has none."], "caution": "Some of these results are doubtful; see the notes after them.", "values": {"sites": {"Na": {"Vzz_1e21_V_per_m2": 0.39, "asymmetry": 0.05, "Vzz_axis": "along c", "isotope": "23Na", "quadrupole_coupling_size_MHz": 0.974, "highest_NQR_line_MHz": 0.487}, "Co": {"Vzz_1e21_V_per_m2": 9.33, "asymmetry": 0.7, "isotope": "59Co", "quadrupole_coupling_size_MHz": 94.8, "highest_NQR_line_MHz": 19.2}, "F1": {"Vzz_1e21_V_per_m2": 6.97, "asymmetry": 0.89}, "F2": {"Vzz_1e21_V_per_m2": -5.62, "asymmetry": 0.45}}}, "structure": {"cell": {"a": 3.064, "b": 9.943, "c": 7.483}, "sites": [["Na", "4c", 0, 0.2528, 0.25], ["Co", "4a", 0, 0, 0], ["F", "4c", 0, 0.9219, 0.25], ["F", "8f", 0, 0.3696, 0.5613]], "relaxed_in": "r²SCAN+U (U = 2.3 eV on Co)", "starting_structure": "a calculated one from the Materials Project"}, "ground_state": {"method": "r²SCAN+U", "program": "dft", "energy_above_hull_meV_per_atom": 15, "magnetic_order": "antiferromagnetic"}, "notes_on_the_results": {"notes": ["Where the asymmetry is near 1, Vzz's sign and axis say little.", "The remaining notes are on the crystal's structure and ground state.", "The crystal lies 15 meV per atom above another structure of this formula, a measured one (COD 1546379) in space group Pnma.", "The electrons with a U may settle in several states, and this is the lowest that a search found in this cell."]}, "run_times": {"this_property": ["r²SCAN+U single point with electric field gradients (10 atoms, 400 k-points, spin-polarised): 21 s on 16 vCPUs (AMD EPYC)."]}}